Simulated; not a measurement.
{"formula": "LaCu2Sn", "space_group": "Pmmn", "property": "Bader charges", "method": {"name": "r²SCAN, with Bader's analysis of the density", "program": "our DFT code", "known_error": "In our tests on over 100 crystals, our DFT code's and VASP's mean charges of an element differed by 0.01 e in the median, and by about 0.3 e at most, in perchlorates, where our DFT code's match a calculation with all the electrons."}, "notes": ["A Bader charge is not an oxidation state: in a salt it's usually smaller, and in an alloy it also counts how the atoms share the space.", "Our own script averages the atoms' charges, and gives any maximum of the density on a bond between two like atoms of a non-metal or metalloid to those atoms.", "Electrons between the atoms, as in an electride, count as an atom's unless the density has a maximum there.", "The values leave out spin–orbit coupling."], "structure": {"origin_choice": 2, "cell": {"a": 4.406, "b": 6.764, "c": 5.639}, "sites": [["La", "2a", 0.25, 0.25, 0.146], ["Cu", "4e", 0.25, 0.0353, 0.6244], ["Sn", "2b", 0.25, 0.75, 0.2996]], "relaxed_in": "r²SCAN", "starting_structure": "a calculated one from the Alexandria database"}, "values": {"mean_charges_e": {"La": 1.43, "Cu": -0.48, "Sn": -0.46}, "mean_basin_volumes_Å3": {"La": 23.5, "Cu": 17.4, "Sn": 25.8}}, "ground_state": {"method": "r²SCAN", "program": "our DFT code", "energy_above_hull_meV_per_atom": 91, "magnetic_order": "none"}, "run_times": {"this_property": ["Our DFT code, r²SCAN single point with Bader charges (8 atoms, 540 k-points): 30 s on 4 vCPUs (AMD EPYC)."]}}